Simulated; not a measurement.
{"formula": "SrMg3Pt2", "space_group": "C2/m", "property": "plasma frequency and Fermi velocity", "method": {"name": "r²SCAN", "program": "The DFT code and BoltzTraP2 26.3.1", "known_error": "In our tests on 28 metals, its plasma frequencies missed the measured ones by 13% in the median and were mostly too high, most of all in the magnets Fe and FeSn, at 1.7 and 2.6 times the measured."}, "notes": ["BoltzTraP2 interpolated the bands from 10310 irreducible k-points. The sums over the Fermi surface are at 300 K, without spin–orbit coupling. The plasma frequency is Drude's, unscreened. All electrons are taken to have one mean free path λ, which isn't calculated. Correlations that make electrons heavier are left out."], "structure": {"cell": {"a": 17.615, "b": 4.27, "c": 10.771, "beta": 105.88}, "sites": [["Sr", "2a", 0, 0, 0], ["Sr", "4i", 0.1565, 0, 0.7074], ["Mg", "2d", 0, 0.5, 0.5], ["Mg", "4i", 0.0475, 0, 0.3381], ["Mg", "4i", 0.2178, 0, 0.3993], ["Mg", "4i", 0.323, 0, 0.0306], ["Mg", "4i", 0.3727, 0, 0.7892], ["Pt", "4i", 0.1962, 0, 0.1373], ["Pt", "4i", 0.3635, 0, 0.5447], ["Pt", "4i", 0.4693, 0, 0.2207]], "relaxed_in": "r²SCAN", "starting_structure": "a calculated one from the Alexandria database"}, "values": {"plasma_frequency_eV": 3.27, "rms_fermi_velocity_1e5_m_per_s": 4.75, "resistivity_times_mean_free_path_1e-16_ohm_m2": 24.0, "lowest_plasma_frequency_eV": 2.94, "highest_plasma_frequency_eV": 3.67, "resistivity_times_mean_free_path_along_best_axis_1e-16_ohm_m2": 19.7, "resistivity_times_mean_free_path_along_worst_axis_1e-16_ohm_m2": 28.9}, "ground_state": {"method": "r²SCAN", "program": "dft", "energy_above_hull_meV_per_atom": 37, "magnetic_order": "none"}, "notes_on_the_results": {"notes": ["The plasma frequency is 3.67 eV along b, 3.16 at 4° from [10−1] and 2.94 at 24° from [101], with a root mean square of 3.27. On their own k-mesh, these sums have 0.39 states per eV and atom at the Fermi level.", "The resistivity times λ is 19.7 × 10⁻¹⁶ Ω m² along b, 25.0 at 12° from [10−1] and 28.9 at 16° from [101], with a harmonic mean of 24.0."]}, "run_times": {"this_property": ["r²SCAN single point with band energies, 26 runs (18 atoms, 120 k-points): from 11 s (bands at 69 k-points) to 1.7 min (bands at 859 k-points) on 16 vCPUs, summing to 18 min.", "BoltzTraP2, band interpolation and Boltzmann transport, 4 runs (18 atoms): from 3 s (8 bands, 69 irreducible k-points) to 6 s (9 bands, 1,130 irreducible k-points) on 4 vCPUs (Intel Xeon), summing to 18 s.", "BoltzTraP2, band interpolation and Boltzmann transport, 2 runs (18 atoms, 9 bands): 25 s (3,326 irreducible k-points) and 5.4 min (10,310 irreducible k-points) on 32 vCPUs (AMD EPYC).", "Together these used 7.9 vCPU-hours."]}}